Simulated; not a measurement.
{"material": "amorphous SiO₂/largely crystalline HfO₂ with an oxide layer of 50% Tm and 50% Zr", "family": "dipole layers between amorphous silica and largely crystalline hafnia", "design": {"dopant": "Tm", "codopant": "Zr", "share": 50}, "added_cations_1e14_per_cm2": {"Tm": 3.63, "Zr": 3.63}, "method": "Learned potentials made this structure. NEP89 quenched the two films, and PET-MAD relaxed them, and then, with every mass set to 25 u, melted the middle of the stack at 5000 K, held it at 3200 K for 4.5 ps, cooled it to 1400 K in 9 ps and then to 100 K, and relaxed it. r²SCAN in our DFT code at 500 eV (PAW, Γ point, dipole correction) then relaxed it for up to 12 steps, towards 0.12 eV/Å. Atoms tagged 0 stayed where the potentials put them, and those tagged 2 moved as one body. The undoped stacks' and crystalline oxides' values were calculated beforehand in our DFT code, with the same PAW files. A threshold shift is the vacuum step of a blank, which is the same stack with a layer of HfO₂, less this stack's. The learned potential is poor for open 4f shells, so it melted Lu in place of Tm, and only the DFT relaxation tells the two apart. There Tm is trivalent, with its 4f electrons held in the core, so their levels are left out of the gap.", "check_against_measurements": "This method missed its check: for six elements, differences between mean shifts were 0.32 V off, where 0.25 was allowed and predicting no change gives 0.44. That supports a large change's direction, and not its size. The other quantities are unchecked. No measured shift was compared for Tm. No measured shift was compared for Zr.", "limits": "There is no silicon channel, gate metal or fixed charge, and the layer was put at the interface by hand. The potentials have no explicit long-range electrostatics. PET-MAD's energies favour large dipoles more than r²SCAN's do, so it probably exaggerates differences between layers. The slab's free faces can set its gap. The melt's height is fixed by an assumed volume for each oxide, which the added thickness mostly repeats.", "note": "This is one small glass. Its step scatters from glass to glass by 0.6 to 1.2 V, depending on the layer, so only the mean of many is a prediction. A state's shares are as our DFT code divides it among the atoms, and another division would give other shares.", "caution": "Some of these results are doubtful; see the notes after them.", "zero_of_the_shifts": "The blank only adds HfO₂ to HfO₂, which should shift nothing, yet its vacuum step lies 0.26 ± 0.05 V from that of the stack with no layer, for an unknown cause. So the zero of these shifts is unsure by about that much, and those from the blank were mostly more negative than the measured ones. This layer's mean shift is negative from the blank and positive from the stack with no layer, so the calculation doesn't show which way it moves a threshold.", "threshold_shift_of_all_cells_V": {"mean": -0.135, "standard_error": 0.071, "cells": 128, "mean_from_the_stack_with_no_layer": 0.13}, "r2SCAN": {"vacuum_step_hafnia_less_silica_eV": -1.997, "slab_gap_eV": 3.988, "highest_filled_state_shares": {"Si": 0.02, "O": 0.95, "Hf": 0.0, "Tm": 0.02, "Zr": 0.01}, "lowest_empty_state_shares": {"Si": 0.0, "O": 0.4, "Hf": 0.6, "Tm": 0.0, "Zr": 0.0}, "threshold_shift_V": -0.145, "largest_force_left_eV_per_angstrom": 0.073, "dopants": {"Tm": {"effective_coordination_number": 5.25, "oxygen_bond_angstrom": 2.227, "share_of_its_oxygens_on_Si": 0.7, "share_of_its_oxygens_on_Hf": 0.25}, "Zr": {"effective_coordination_number": 4.64, "oxygen_bond_angstrom": 2.067, "share_of_its_oxygens_on_Si": 0.7, "share_of_its_oxygens_on_Hf": 0.25}}, "Si_O_Si_bridges": 36, "oxygens_on_one_Si": 24, "O_O_bonds": 0}, "structure_from_the_learned_potentials": {"cell_angstrom": [10.5, 10.5, 29.0], "elements": "Si Si O O O Si O Si Si O O Si O O Si O O O O O O Si O O Si Si Si Si O O O Si O O O O Si O Si O O O O O Si O O O Si O O Si O Si O O Si O O O Si O Si O O O O O Si O Si O Hf O Hf O O O O O O O O O Hf Hf Hf Hf O O O O O O O Hf Hf Hf O O O O O Hf Hf O O O O Hf O Hf O O O Hf O Hf Hf O Hf O O Hf O O O O Hf Hf Hf O Hf O O O O O Hf O Hf O O O Tm O O O O O O O Tm Zr Tm Zr O Tm Zr O O Zr O O O O", "tags": "1101001110111000010010110100001001100010000000110111110001011111001110111111111111212121212221121122212222212222121221221212122121211121211112221111111111111111111111", "positions_angstrom": [[1.541, 7.737, 13.13], [5.69, 7.473, 9.477], [6.332, 1.3, 5.119], [2.507, 6.665, 12.304], [5.314, 8.679, 8.326], [4.929, 1.329, 5.973], [5.434, 2.403, 11.176], [8.457, 4.4, 10.408], [1.312, 2.195, 12.607], [9.841, 3.925, 6.846], [7.06, 4.521, 11.216], [6.397, 8.01, 14.508], [1.41, 7.065, 14.644], [1.359, 10.039, 5.366], [8.41, 9.022, 7.313], [3.289, 8.158, 5.546], [5.456, 6.79, 6.342], [9.304, 5.771, 10.722], [3.045, 9.826, 7.558], [9.927, 9.384, 6.884], [4.395, 6.51, 9.964], [8.284, 3.799, 7.308], [0.988, 1.571, 11.12], [9.516, 3.272, 10.962], [10.483, 0.13, 6.011], [7.966, 10.157, 15.807], [7.74, 1.018, 5.893], [6.879, 6.454, 7.037], [4.402, 2.863, 6.053], [0.426, 1.409, 6.881], [9.394, 0.938, 9.643], [3.821, 6.833, 6.325], [3.861, 0.31, 5.282], [5.085, 0.04, 12.247], [0.365, 5.085, 18.048], [8.003, 7.577, 6.708], [0.567, 2.962, 7.272], [3.082, 6.84, 7.803], [10.372, 2.124, 10.12], [7.867, 2.301, 6.88], [8.279, 9.181, 8.905], [9.19, 0.723, 5.14], [6.716, 6.516, 8.656], [3.444, 5.372, 5.698], [4.472, 10.071, 8.332], [1.948, 3.514, 6.698], [0.91, 10.233, 18.192], [4.347, 0.199, 9.821], [2.856, 9.693, 5.928], [2.014, 5.704, 16.563], [4.913, 8.469, 14.048], [3.281, 5.754, 8.993], [6.282, 7.77, 10.935], [7.628, 6.714, 16.878], [8.104, 3.951, 8.899], [0.556, 2.949, 8.89], [3.469, 4.04, 6.648], [0.096, 1.955, 13.599], [7.447, 10.14, 6.675], [7.137, 2.91, 13.278], [6.169, 3.49, 12.165], [2.688, 1.524, 13.117], [2.758, 6.827, 15.652], [7.468, 9.231, 14.566], [3.98, 4.497, 8.153], [5.157, 0.792, 7.506], [1.962, 5.459, 9.861], [6.913, 0.463, 10.287], [5.454, 0.801, 10.877], [7.414, 4.981, 6.612], [8.365, 10.261, 10.135], [8.778, 9.44, 11.425], [7.631, 6.516, 19.835], [7.941, 1.225, 15.462], [7.685, 1.381, 19.831], [9.024, 6.722, 16.13], [6.152, 7.98, 20.252], [2.769, 3.356, 16.129], [6.392, 7.245, 15.988], [7.715, 7.838, 18.136], [5.937, 5.363, 19.96], [9.423, 7.848, 20.162], [2.451, 9.566, 23.872], [4.983, 4.412, 12.87], [2.449, 2.882, 22.347], [2.2, 4.046, 17.958], [5.948, 8.131, 22.353], [9.749, 9.07, 18.314], [4.199, 6.727, 21.867], [5.952, 2.681, 20.24], [9.451, 9.562, 23.877], [7.699, 9.249, 22.06], [2.448, 1.506, 23.819], [9.227, 5.247, 19.833], [4.095, 4.832, 18.269], [4.201, 0.216, 23.444], [2.538, 8.917, 18.399], [9.428, 3.706, 18.356], [2.45, 6.756, 23.822], [0.7, 9.249, 22.057], [0.702, 6.728, 21.866], [6.89, 6.948, 13.387], [0.699, 3.999, 22.054], [5.949, 2.883, 22.347], [7.7, 0.215, 23.445], [2.447, 4.314, 23.874], [7.698, 6.729, 21.866], [9.447, 3.829, 16.282], [4.198, 1.478, 21.863], [7.7, 5.466, 23.446], [0.702, 1.477, 21.861], [9.45, 2.882, 22.347], [9.223, 0.11, 19.492], [5.951, 4.31, 23.876], [6.103, 0.108, 19.737], [4.199, 5.466, 23.448], [7.701, 1.478, 21.862], [5.807, 9.025, 18.503], [0.7, 5.465, 23.445], [9.45, 6.753, 23.82], [0.861, 1.197, 19.683], [4.2, 4.0, 22.059], [10.063, 4.882, 13.882], [9.45, 8.132, 22.351], [2.522, 10.496, 19.996], [4.203, 9.252, 22.056], [9.45, 1.502, 23.816], [7.403, 5.387, 17.82], [2.451, 8.132, 22.35], [4.179, 1.175, 19.712], [0.7, 0.216, 23.443], [4.704, 2.235, 18.089], [4.006, 6.242, 19.817], [4.173, 10.176, 18.139], [5.949, 9.56, 23.881], [2.218, 5.248, 19.796], [9.45, 4.312, 23.874], [0.645, 2.575, 18.208], [5.853, 3.913, 18.446], [7.583, 2.594, 18.176], [0.545, 6.39, 19.733], [5.951, 1.5, 23.814], [7.7, 4.0, 22.057], [5.947, 6.751, 23.822], [8.964, 2.906, 14.34], [6.733, 10.062, 16.946], [0.726, 7.705, 18.223], [9.438, 2.576, 20.184], [2.53, 2.535, 19.987], [2.426, 7.773, 20.175], [2.236, 9.166, 13.248], [4.617, 1.492, 14.873], [8.356, 7.488, 11.846], [3.788, 10.479, 13.666], [5.959, 1.563, 16.433], [0.01, 5.479, 15.658], [5.711, 3.727, 16.2], [4.728, 6.587, 12.605], [4.227, 3.708, 14.914], [2.925, 8.227, 16.419], [0.131, 7.354, 12.398], [0.867, 5.434, 11.57], [9.284, 9.584, 16.477], [3.88, 5.973, 14.777], [1.606, 3.804, 12.33], [4.339, 7.627, 18.454]]}, "structure_after_r2SCAN": {"cell_angstrom": [10.5, 10.5, 29.0], "elements": "Si Si O O O Si O Si Si O O Si O O Si O O O O O O Si O O Si Si Si Si O O O Si O O O O Si O Si O O O O O Si O O O Si O O Si O Si O O Si O O O Si O Si O O O O O Si O Si O Hf O Hf O O O O O O O O O Hf Hf Hf Hf O O O O O O O Hf Hf Hf O O O O O Hf Hf O O O O Hf O Hf O O O Hf O Hf Hf O Hf O O Hf O O O O Hf Hf Hf O Hf O O O O O Hf O Hf O O O Tm O O O O O O O Tm Zr Tm Zr O Tm Zr O O Zr O O O O", "tags": "1101001110111000010010110100001001100010000000110111110001011111001110111111111111212121212221121122212222212222121221221212122121211121211112221111111111111111111111", "positions_angstrom": [[1.636, 7.811, 12.976], [5.699, 7.487, 9.457], [6.332, 1.3, 5.119], [2.567, 6.69, 12.193], [5.314, 8.679, 8.326], [4.929, 1.329, 5.973], [5.466, 2.446, 11.04], [8.517, 4.406, 10.383], [1.49, 2.185, 12.484], [9.841, 3.925, 6.846], [7.11, 4.572, 11.167], [6.544, 8.001, 14.345], [1.567, 7.139, 14.505], [1.359, 10.039, 5.366], [8.41, 9.022, 7.313], [3.289, 8.158, 5.546], [5.456, 6.79, 6.342], [9.384, 5.756, 10.687], [3.045, 9.826, 7.558], [9.927, 9.384, 6.884], [4.415, 6.509, 9.954], [8.284, 3.799, 7.308], [1.043, 1.528, 11.049], [9.508, 3.224, 10.983], [10.483, 0.13, 6.011], [8.227, 10.125, 15.5], [7.74, 1.018, 5.893], [6.879, 6.454, 7.037], [4.402, 2.863, 6.053], [0.426, 1.409, 6.881], [9.424, 0.941, 9.582], [3.821, 6.833, 6.325], [3.861, 0.31, 5.282], [5.272, 0.092, 12.196], [0.589, 5.092, 17.751], [8.003, 7.577, 6.708], [0.567, 2.962, 7.272], [3.082, 6.84, 7.803], [10.397, 2.105, 10.102], [7.867, 2.301, 6.88], [8.279, 9.181, 8.905], [9.19, 0.723, 5.14], [6.716, 6.516, 8.656], [3.444, 5.372, 5.698], [4.472, 10.071, 8.332], [1.948, 3.514, 6.698], [1.156, 10.259, 17.926], [4.339, 0.196, 9.821], [2.856, 9.693, 5.928], [2.278, 5.823, 16.411], [5.087, 8.538, 13.93], [3.285, 5.752, 8.985], [6.298, 7.802, 10.906], [7.879, 6.719, 16.625], [8.104, 3.951, 8.899], [0.556, 2.949, 8.89], [3.469, 4.04, 6.648], [0.306, 1.97, 13.529], [7.447, 10.14, 6.675], [7.129, 2.928, 13.187], [6.201, 3.508, 12.036], [2.874, 1.518, 12.956], [2.974, 6.922, 15.447], [7.726, 9.132, 14.305], [3.98, 4.497, 8.153], [5.157, 0.792, 7.506], [1.964, 5.453, 9.828], [6.927, 0.529, 10.135], [5.496, 0.837, 10.791], [7.414, 4.981, 6.612], [8.368, 10.306, 10.084], [8.752, 9.543, 11.415], [7.893, 6.512, 19.562], [8.177, 1.189, 15.14], [7.945, 1.38, 19.548], [9.239, 6.699, 15.814], [6.392, 7.972, 19.956], [2.891, 3.458, 15.841], [6.58, 7.291, 15.85], [8.024, 7.839, 17.874], [6.195, 5.367, 19.694], [9.689, 7.851, 19.896], [2.717, 9.557, 23.59], [5.007, 4.428, 12.711], [2.715, 2.873, 22.064], [2.459, 4.079, 17.7], [6.215, 8.122, 22.07], [10.006, 9.089, 18.035], [4.466, 6.718, 21.584], [6.213, 2.676, 19.961], [9.717, 9.553, 23.594], [7.965, 9.24, 21.777], [2.715, 1.497, 23.536], [9.481, 5.245, 19.554], [4.347, 4.859, 18.016], [4.468, 0.207, 23.161], [2.788, 8.959, 18.131], [9.678, 3.697, 18.063], [2.716, 6.747, 23.539], [0.966, 9.24, 21.774], [0.968, 6.719, 21.583], [6.964, 6.872, 13.271], [0.965, 3.99, 21.771], [6.216, 2.874, 22.064], [7.967, 0.206, 23.162], [2.713, 4.305, 23.591], [7.964, 6.72, 21.583], [9.668, 3.849, 15.998], [4.464, 1.469, 21.58], [7.966, 5.457, 23.163], [0.968, 1.468, 21.578], [9.716, 2.872, 22.064], [9.474, 0.113, 19.22], [6.217, 4.301, 23.593], [6.383, 0.106, 19.42], [4.465, 5.457, 23.165], [7.967, 1.468, 21.58], [6.064, 9.013, 18.194], [0.966, 5.456, 23.162], [9.716, 6.744, 23.537], [1.119, 1.216, 19.405], [4.466, 3.991, 21.776], [10.339, 4.946, 13.605], [9.716, 8.123, 22.068], [2.788, 10.515, 19.709], [4.469, 9.243, 21.773], [9.716, 1.492, 23.533], [7.654, 5.393, 17.559], [2.717, 8.123, 22.067], [4.451, 1.181, 19.43], [0.967, 0.207, 23.16], [4.905, 2.274, 17.826], [4.268, 6.273, 19.532], [4.453, 10.196, 17.86], [6.215, 9.551, 23.598], [2.462, 5.28, 19.525], [9.716, 4.303, 23.591], [0.908, 2.595, 17.942], [6.095, 3.934, 18.183], [7.821, 2.586, 17.886], [0.79, 6.401, 19.45], [6.217, 1.491, 23.531], [7.966, 3.991, 21.774], [6.213, 6.742, 23.539], [9.107, 2.936, 14.081], [6.998, 10.042, 16.643], [0.977, 7.726, 17.953], [9.693, 2.579, 19.9], [2.787, 2.545, 19.744], [2.695, 7.795, 19.904], [2.382, 9.212, 13.074], [4.757, 1.528, 14.75], [8.456, 7.55, 11.787], [3.944, 10.481, 13.58], [6.217, 1.569, 16.196], [0.288, 5.495, 15.431], [5.932, 3.749, 15.968], [4.816, 6.615, 12.423], [4.434, 3.717, 14.696], [3.152, 8.362, 16.145], [0.201, 7.465, 12.298], [0.928, 5.425, 11.583], [9.551, 9.583, 16.19], [4.063, 6.055, 14.57], [1.787, 3.773, 12.175], [4.578, 7.638, 18.149]]}, "notes_on_the_results": {"known_limit": "Where our DFT code holds a lanthanide's 4f shell in the core, it uses pslibrary's PAW files with an added f projector. That projector was set by agreement with VASP, so a repeat in VASP isn't wholly independent. "}, "run_times": ["melt and quench of 2 cells with the learned potential PET-MAD, 64 runs (166 atoms): 2,627 to 6,850 s each on 4 vCPUs (AMD EPYC, Intel Xeon).", "r²SCAN relaxation in our DFT code, 128 runs (166 atoms): 137 to 1,995 s each on 16 vCPUs (AMD EPYC, Intel Xeon).", "HSE06 single point in our DFT code, 4 runs (166 atoms): 693 to 1,357 s each on 16 vCPUs (AMD EPYC, Intel Xeon)."]}